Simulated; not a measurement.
{"formula": "MgNb3Fe8", "space_group": "R3m", "property": "Bader charges", "method": {"name": "r²SCAN, with Bader's analysis of the density", "program": "our DFT code", "known_error": "In our tests on over 100 crystals, our DFT code's and VASP's mean charges of an element differed by 0.01 e in the median, and by about 0.3 e at most, in perchlorates, where our DFT code's match a calculation with all the electrons."}, "notes": ["Sites are numbered by element in the order of the structure's list, and are given only where an element's atoms differ by 0.05 e or more.", "A Bader charge is not an oxidation state: in a salt it's usually smaller, and in an alloy it also counts how the atoms share the space.", "Our own script averages the atoms' charges, and gives any maximum of the density on a bond between two like atoms of a non-metal or metalloid to those atoms.", "Electrons between the atoms, as in an electride, count as an atom's unless the density has a maximum there.", "The remaining notes are on the crystal's structure and ground state.", "r²SCAN puts the magnetic metals Cr, Fe and Co too low in energy beside many of their compounds, so one that has been made can seem unstable, most of all where that element is among its competing phases.", "r²SCAN can give a metal moments that are too large, or that the real one lacks, and can choose the wrong order."], "values": {"mean_charges_e": {"Mg": 1.57, "Nb": 0.81, "Fe": -0.5}, "charges_of_unlike_sites_e": {"Nb1": 0.83, "Nb2": 0.86, "Nb3": 0.74, "Fe1": -0.6, "Fe2": -0.41, "Fe3": -0.53, "Fe4": -0.47}, "mean_basin_volumes_Å3": {"Mg": 5.3, "Nb": 15.6, "Fe": 13.9}}, "structure": {"cell": {"a": 4.865, "c": 23.888}, "sites": [["Mg", "3a", 0, 0, 0], ["Nb", "3a", 0, 0, 0.1243], ["Nb", "3a", 0, 0, 0.5], ["Nb", "3a", 0, 0, 0.626], ["Fe", "3a", 0, 0, 0.313], ["Fe", "3a", 0, 0, 0.8129], ["Fe", "9b", 0.1658, 0.8342, 0.3962], ["Fe", "9b", 0.1668, 0.8332, 0.896]], "relaxed_in": "r²SCAN", "starting_structure": "a calculated one from the Alexandria database"}, "ground_state": {"method": "r²SCAN", "program": "our DFT code", "energy_above_hull_meV_per_atom": 23, "magnetic_order": "ferrimagnetic"}, "run_times": {"this_property": ["Our DFT code, r²SCAN single point with Bader charges (12 atoms, 500 k-points, spin-polarised): 57 s on 16 vCPUs (AMD EPYC)."]}}